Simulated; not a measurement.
{"formula": "CmIBr2", "space_group": "C2/m", "property": "electric field gradients and quadrupole couplings", "method": {"name": "r²SCAN+rVV10", "program": "dft", "known_error": "In our tests on 74 crystals, none a known magnet or with a U, 83 quadrupole couplings lay typically 10% from the measured ones, but small ones can be far off, and in four salts with nearly degenerate d orbitals Fe's Mössbauer splittings were mostly 1.6 to 3 times too large."}, "notes": ["The gradients are for atoms at rest. Vzz is the tensor's principal value of largest size. A coupling is the size of eQVzz/h, for the isotope's tabulated quadrupole moment Q (Stone, IAEA, INDC(NDS)-0833, 2021).", "Spin–orbit coupling is left out, which can move the gradients at and beside Cm and I. In our tests it moved some heavy elements' by next to nothing, and Bi's in Bi₂Se₃ by over half.", "The gradients are those of the magnetic state, whose order, uneven filling of the orbitals or slight distortion can give a site a gradient or an asymmetry that the structure's symmetry forbids. Where it makes a site's atoms differ, the largest is given. An NQR line leaves out the hyperfine field of that order, which would split it.", "The remaining notes are on the crystal's structure and ground state.", "Nearly all the compounds of Cm from which the hull is built are copies of like elements' compounds, so a missing competing phase is likelier than usual.", "The gap of a halide in r²SCAN+rVV10 is typically 25 to 35% too narrow, by our tests.", "With spin–orbit coupling a gap in r²SCAN+rVV10 is usually too narrow, so it needn't be nearer the real one than the gap without.", "r²SCAN+rVV10 can choose the wrong magnetic order, or give one to a crystal that really has none."], "structure": {"cell": {"a": 7.24, "b": 13.173, "c": 6.9, "beta": 107.42}, "sites": [["Cm", "4g", 0, 0.168, 0], ["I", "4i", 0.2388, 0, 0.2726], ["Br", "8j", 0.2539, 0.1813, 0.7539]], "relaxed_in": "r²SCAN+rVV10", "starting_structure": "a guess, made by putting other elements into another crystal's structure, with its cell estimated from like compounds, by learned potentials and a fit to DFT's volumes"}, "values": {"sites": {"Cm": {"Vzz_1e21_V_per_m2": null}, "I": {"Vzz_1e21_V_per_m2": -13.4, "asymmetry": 0.11, "isotope": "127I", "quadrupole_coupling_size_MHz": 223, "highest_NQR_line_MHz": 66.8}, "Br": {"Vzz_1e21_V_per_m2": -8.56, "asymmetry": 0.27, "Vzz_axis": "at 88° to its shortest bond (to Cm)", "isotope": "79Br", "quadrupole_coupling_size_MHz": 63.9, "highest_NQR_line_MHz": 32.3}}}, "ground_state": {"method": "r²SCAN+rVV10", "program": "dft", "energy_above_hull_meV_per_atom": 41, "magnetic_order": "antiferromagnetic"}, "notes_on_the_results": {"notes": ["In 10²¹ V/m², Vzz comes out as −4.76 (asymmetry 0.11) at Cm. That isn't given as a value, since the f shell may be partly filled, and this calculation can't be relied on for which of its orbitals are filled.", "By Löwdin's projections, Br's p orbital along the axis of Vzz holds 1.84 electrons, and the two across it 1.75 each on average. These counts move charge from anions to cations, so they compare only between sites with like neighbours, and to about 0.03 electron. In our tests an imbalance of under 0.2 electron followed the gradient poorly."]}, "run_times": {"this_property": ["r²SCAN+rVV10 single point with electric field gradients (8 atoms, 120 k-points, spin-polarised): 34 s on 16 vCPUs (AMD EPYC).", "r²SCAN+rVV10 single point (8 atoms, 120 k-points, spin-polarised): 38 s on 16 vCPUs (AMD EPYC).", "Together these used 19 vCPU-minutes."]}}